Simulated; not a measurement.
{"formula": "Be3(PO4)2·2H2O", "space_group": "C2/c", "property": "phonon spectrum", "method": {"name": "harmonic phonons by finite displacements in r²SCAN", "program": "The DFT code for the forces and phonopy 4.13 for the interpolation, with our own scripts for the force constants and sums", "known_error": "In our tests of r²SCAN on insulators without moments, the highest optical frequency at Γ, without any longitudinal shift, was typically 1.3% from the measured one (91 crystals) and the entropy at 298 K 1.2% (62), with nine in ten within about 6 and 4%, but one soft polar mode was 30% too low."}, "notes": ["The force constants are from frozen waves at 6 distinct wavevectors, on a superlattice that is at least 9 Å across.", "The LO–TO splitting is from Born charges and ε∞ found by perturbation theory with r²SCAN.", "The optical frequencies at Γ are without the shift of the longitudinal modes.", "On a superlattice under 10 Å across the displacements may be off by 5% or more, since it has few of the long waves on which they rest.", "The sums over the modes are given whether or not the crystal survives to each temperature, and leave out anharmonicity and thermal expansion.", "An instability between the calculated wavevectors could be missed, as could a weak one to a uniform strain.", "The Debye temperature is that of a Debye spectrum with the same mean frequency, and can lie far from the usual one, which rests on the sound waves.", "The dispersion's lines are in the reciprocal axes of the conventional cell, and run from Γ up to the wave that doubles the primitive cell. A point with * is interpolated, which is least sure for the lowest branches, and can make a real mode imaginary. At ζ = 0 the longitudinal modes have their shift for that direction. On a superlattice under 10 Å across, a low mode with * can be off by half or more, as one was in our test of HfVGe. Only the lowest and the highest modes are listed, and … stands for the rest.", "Wavevectors q are in the reciprocal axes of the conventional cell.", "The remaining notes are on the crystal's structure and ground state.", "The gap in r²SCAN is typically 20 to 30% too narrow, by our tests."], "values": {"has_imaginary_modes": false, "highest_frequency_cm-1": 3686, "optical_frequencies_at_gamma_cm-1": [65, 98, 104, 113, 127, 147, 164, 174, 174, 177, 184, 189, 190, 205, 206, 207, 212, 218, 225, 230, 267, 271, 280, 288, 304, 321, 322, 327, 338, 341, 351, 369, 370, 396, 423, 432, 435, 443, 445, 455, 460, 469, 471, 493, 497, 499, 511, 518, 520, 543, 554, 565, 569, 570, 575, 602, 625, 632, 665, 675, 676, 684, 686, 697, 704, 712, 729, 737, 737, 740, 760, 768, 790, 795, 810, 816, 819, 819, 832, 877, 893, 914, 933, 957, 964, 975, 982, 1044, 1081, 1086, 1088, 1092, 1103, 1116, 1136, 1140, 1166, 1188, 1199, 1625, 1627, 1645, 1653, 3372, 3383, 3393, 3394, 3665, 3669, 3669, 3670], "highest_longitudinal_frequency_at_gamma_cm-1": 3686, "frequencies_at_zone_boundary_cm-1": {"q = (1, 0, 0)": [57, 57, 86, 89, 115, 116, 120, 124, 130, 142, 145, 149, 171, 174, 183, 186, 192, 196, 205, 213, 219, 232, 270, 277, 284, 292, 294, 302, 307, 328, 331, 334, 339, 340, 362, 391, 413, 414, 421, 425, 433, 449, 460, 461, 474, 476, 477, 495, 504, 519, 521, 521, 550, 558, 566, 573, 573, 580, 588, 635, 641, 661, 675, 678, 680, 691, 700, 712, 712, 722, 736, 737, 740, 753, 757, 802, 803, 815, 815, 831, 845, 860, 881, 892, 912, 929, 957, 961, 986, 1007, 1053, 1073, 1081, 1082, 1104, 1108, 1118, 1130, 1184, 1192, 1194, 1205, 1627, 1634, 1644, 1653, 3376, 3394, 3394, 3403, 3665, 3669, 3669, 3670], "q = (0, 0, 1/2)": [65, 65, 70, 70, 119, 119, 125, 125, 135, 135, 154, 154, 181, 181, 183, 183, 210, 210, 213, 213, 221, 221, 263, 263, 278, 278, 297, 297, 309, 309, 325, 325, 343, 343, 363, 363, 417, 417, 431, 431, 453, 453, 464, 464, 479, 479, 490, 490, 506, 506, 528, 528, 548, 548, 558, 558, 582, 582, 613, 613, 647, 647, 680, 680, 687, 687, 700, 700, 726, 726, 747, 747, 757, 757, 788, 788, 804, 804, 815, 815, 832, 832, 894, 894, 924, 924, 965, 965, 988, 988, 1061, 1061, 1086, 1086, 1112, 1112, 1131, 1131, 1178, 1178, 1201, 1201, 1626, 1626, 1649, 1649, 3384, 3384, 3394, 3394, 3669, 3669, 3670, 3670], "q = (1/2, 1/2, 0)": [72, 75, 109, 110, 128, 130, 145, 147, 160, 162, 174, 176, 184, 189, 190, 200, 204, 207, 238, 238, 241, 247, 265, 266, 277, 282, 293, 294, 301, 310, 321, 331, 335, 335, 371, 383, 401, 420, 425, 432, 432, 440, 447, 458, 464, 471, 479, 491, 494, 506, 514, 516, 528, 535, 547, 572, 590, 590, 604, 608, 648, 660, 662, 680, 686, 694, 694, 708, 721, 725, 739, 739, 747, 755, 763, 764, 795, 799, 826, 844, 860, 862, 878, 886, 918, 949, 957, 961, 969, 979, 1067, 1068, 1091, 1091, 1104, 1112, 1130, 1139, 1172, 1175, 1199, 1202, 1633, 1635, 1651, 1658, 3375, 3380, 3385, 3395, 3667, 3672, 3678, 3681], "q = (1/2, 1/2, 1/2)": [74, 87, 91, 112, 127, 130, 140, 145, 167, 167, 177, 179, 188, 193, 200, 205, 218, 225, 229, 232, 234, 244, 249, 261, 279, 283, 289, 299, 303, 309, 315, 318, 323, 338, 355, 396, 414, 426, 426, 430, 433, 443, 448, 456, 462, 468, 473, 483, 501, 505, 509, 527, 530, 543, 550, 556, 587, 592, 606, 612, 653, 653, 672, 672, 689, 692, 693, 708, 721, 740, 740, 744, 744, 751, 752, 761, 792, 801, 827, 849, 856, 865, 874, 876, 934, 941, 955, 964, 965, 979, 1072, 1077, 1083, 1100, 1101, 1107, 1122, 1154, 1159, 1183, 1198, 1200, 1633, 1636, 1653, 1656, 3376, 3378, 3390, 3391, 3669, 3670, 3679, 3679], "q = (1, 0, 1/2)": [76, 76, 94, 94, 108, 108, 121, 121, 128, 128, 146, 146, 175, 175, 179, 179, 198, 198, 208, 208, 242, 242, 266, 266, 290, 290, 295, 295, 306, 306, 326, 326, 347, 347, 377, 377, 419, 419, 432, 432, 442, 442, 448, 448, 477, 477, 498, 498, 505, 505, 525, 525, 547, 547, 556, 556, 576, 576, 632, 632, 638, 638, 678, 678, 694, 694, 701, 701, 730, 730, 734, 734, 746, 746, 777, 777, 804, 804, 836, 836, 847, 847, 880, 880, 920, 920, 952, 952, 1009, 1009, 1060, 1060, 1091, 1091, 1101, 1101, 1119, 1119, 1177, 1177, 1210, 1210, 1629, 1629, 1648, 1648, 3377, 3377, 3406, 3406, 3667, 3667, 3670, 3670]}, "dispersion_cm-1": {"(ζ, 0, 0)": {"ζ = 0": [0, 0, 0, 65, 98, 105, 113, 127, 147, 164, 173, 174, 181, 184, 190, 198, 205, "…", 3395, 3665, 3669, 3669, 3670], "ζ = 1/2*": [34, 37, 76, 82, 93, 112, 123, 127, 132, 145, 154, 159, 177, 185, 185, "…", 3399, 3665, 3669, 3669, 3670], "ζ = 1": [57, 57, 86, 89, 115, 116, 120, 124, 130, 142, 145, 149, 171, 174, 183, "…", 3394, 3403, 3665, 3669, 3669, 3670]}, "(0, ζ, 0)": {"ζ = 0": [0, 0, 0, 65, 98, 104, 113, 127, 148, 164, 173, 176, 177, 189, 189, 190, 205, "…", 3402, 3665, 3669, 3670, 3686], "ζ = 1/2*": [83, 87, 89, 106, 124, 133, 145, 150, 154, 172, 176, 180, 181, 184, 192, "…", 3395, 3667, 3672, 3678, 3681], "ζ = 1": [57, 57, 86, 89, 115, 116, 120, 124, 130, 142, 145, 149, 171, 174, 183, "…", 3394, 3403, 3665, 3669, 3669, 3670]}, "(0, 0, ζ)": {"ζ = 0": [0, 0, 0, 65, 98, 113, 116, 127, 147, 164, 173, 174, 179, 184, 189, 190, 205, "…", 3393, 3669, 3669, 3670, 3670], "ζ = 1/4*": [34, 41, 66, 71, 92, 116, 121, 125, 145, 151, 164, 168, 179, 182, 184, "…", 3394, 3394, 3669, 3669, 3670, 3670], "ζ = 1/2": [65, 65, 70, 70, 119, 119, 125, 125, 135, 135, 154, 154, 181, 181, 183, 183, 210, 210, 213, 213, 221, 221, 263, 263, 278, 278, 297, 297, 309, 309, "…", 1649, 1649, 3384, 3384, 3394, 3394, 3669, 3669, 3670, 3670]}}, "density_of_states": {"bin_width_cm-1": 200, "percent_of_modes": [14, 18, 19, 16, 12, 10, 1, 0, 4, 0, 0, 0, 0, 0, 0, 0, 3, 0, 4]}, "mean_frequency_cm-1": 809, "mean_frequency_by_element_cm-1": {"Be": 672, "H": 1682, "P": 659, "O": 530}, "debye_temperature_of_the_mean_frequency_K": 1551, "widest_gap_cm-1": 1714, "branch_groups": [{"branches": 102, "range_cm-1": [0, 1239], "kinetic_energy_percent": {"O": 58, "Be": 18, "H": 13, "P": 12}}, {"branches": 2, "range_cm-1": [1625, 1636], "kinetic_energy_percent": {"H": 93}}, {"branches": 2, "range_cm-1": [1644, 1658], "kinetic_energy_percent": {"H": 93}}, {"branches": 4, "range_cm-1": [3372, 3411], "kinetic_energy_percent": {"H": 94}}, {"branches": 4, "range_cm-1": [3665, 3686], "kinetic_energy_percent": {"H": 94}}], "zero_point_energy_meV_per_atom": 150.4, "vibrational_free_energy_meV_per_atom": {"50 K": 150, "100 K": 150, "200 K": 145, "298 K": 136, "600 K": 82, "1000 K": -34}, "vibrational_entropy_J_per_K_mol_atoms": {"50 K": 0.6, "100 K": 2.3, "200 K": 6.8, "298 K": 11.2, "600 K": 22.5, "1000 K": 32.9}, "isochoric_heat_capacity_J_per_K_mol_atoms": {"50 K": 1.3, "100 K": 4.1, "200 K": 9.1, "298 K": 13.0, "600 K": 19.0, "1000 K": 21.7}, "isochoric_specific_heat_at_298_K_J_per_g_K": 0.974, "mean_on_site_force_constant_N_per_m": {"Be": 266, "H": 270, "P": 1073, "O": 441}, "rms_displacement_along_one_axis_at_298_K_Å": {"Be": 0.087, "H": 0.194, "P": 0.071, "O": 0.1}, "rms_displacement_along_one_axis_at_0_K_Å": {"Be": 0.061, "H": 0.149, "P": 0.04, "O": 0.06}, "rms_displacement_by_axis_at_298_K_Å": {"Be": {"a": 0.089, "b": 0.087, "c": 0.087}, "H": {"a": 0.187, "b": 0.187, "c": 0.204}, "P": {"a": 0.072, "b": 0.069, "c": 0.072}, "O": {"a": 0.099, "b": 0.099, "c": 0.103}}}, "structure": {"cell": {"a": 15.95, "b": 4.57, "c": 9.531, "beta": 94.36}, "sites": [["Be", "4e", 0, 0.1941, 0.25], ["Be", "8f", 0.2479, 0.0498, 0.1575], ["H", "8f", 0.0651, 0.3904, 0.6878], ["H", "8f", 0.0916, 0.3403, 0.0945], ["P", "8f", 0.1551, 0.0464, 0.3965], ["O", "8f", 0.0462, 0.4254, 0.1458], ["O", "8f", 0.0663, 0.0158, 0.8336], ["O", "8f", 0.1668, 0.0782, 0.0456], ["O", "8f", 0.1757, 0.3706, 0.3941], ["O", "8f", 0.219, 0.1123, 0.8026]], "relaxed_in": "r²SCAN", "starting_structure": "a measured one from the Crystallography Open Database"}, "ground_state": {"method": "r²SCAN", "program": "dft", "energy_above_hull_meV_per_atom": 0, "magnetic_order": "none"}, "notes_on_the_results": {"notes": ["The zone's boundary is listed only where a wave doubles the cell. The softest mode there has 62% of its kinetic energy on O and 27% on P, and moves the atoms mostly along b."]}, "run_times": {"this_property": ["r²SCAN single point, 262 runs: from 6 s (38 atoms, 48 k-points) to 31 s (76 atoms, 24 k-points) on 16 vCPUs, summing to 74 min.", "r²SCAN DFPT permittivity and Born charges with their ground state (38 atoms, 30 k-points, further k-points of its own for the field's response): 17 s on 16 vCPUs (AMD EPYC).", "phonopy, phonon spectrum and thermal properties from given force constants (38 atoms): 22 s on 4 vCPUs (AMD EPYC).", "phonopy, phonon density of states from given force constants (38 atoms): 10 s on 4 vCPUs (AMD EPYC).", "phonopy, phonon dispersion from given force constants (38 atoms): 2 s on 4 vCPUs (Intel Xeon).", "Together these used 20 vCPU-hours."]}}